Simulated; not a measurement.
{"material": "amorphous SiO₂/largely crystalline HfO₂ with an oxide layer of 75% Zr and 25% Sc", "family": "dipole layers between amorphous silica and largely crystalline hafnia", "design": {"dopant": "Zr", "codopant": "Sc", "share": 25}, "added_cations_1e14_per_cm2": {"Sc": 1.81, "Zr": 5.44}, "method": "Learned potentials made this structure. NEP89 quenched the two films, and PET-MAD relaxed them, and then, with every mass set to 25 u, melted the middle of the stack at 5000 K, held it at 3200 K for 4.5 ps, cooled it to 1400 K in 9 ps and then to 100 K, and relaxed it. r²SCAN at 500 eV (PAW, Γ point, dipole correction) then relaxed it for up to 12 steps, towards 0.12 eV/Å. Atoms tagged 0 stayed where the potentials put them, and those tagged 2 moved as one body. The undoped stacks' and crystalline oxides' values were calculated beforehand in the DFT code, with the same PAW files. A threshold shift is the vacuum step of a blank, which is the same stack with a layer of HfO₂, less this stack's.", "check_against_measurements": "This method missed its check: for six elements, differences between mean shifts were 0.32 V off, where 0.25 was allowed and predicting no change gives 0.44. That supports a large change's direction, and not its size. The other quantities are unchecked. Measured with Sc alone, in other stacks: −0.05 V for a whole film of its oxide, with fixed charge taken out (Adachi et al., ECS Transactions 11(4), 157, 2007). No measured shift was compared for Zr.", "limits": "There is no silicon channel, gate metal or fixed charge, and the layer was put at the interface by hand. The potentials have no explicit long-range electrostatics. PET-MAD's energies favour large dipoles more than r²SCAN's do, so it probably exaggerates differences between layers. The slab's free faces can set its gap. The melt's height is fixed by an assumed volume for each oxide, which the added thickness mostly repeats.", "note": "This is one small glass. Its step scatters from glass to glass by 0.6 to 1.2 V, depending on the layer, so only the mean of many is a prediction. A state's shares are as the DFT code divides it among the atoms, and another division would give other shares.", "zero_of_the_shifts": "The blank only adds HfO₂ to HfO₂, which should shift nothing, yet its vacuum step lies 0.26 ± 0.05 V from that of the stack with no layer, for an unknown cause. So the zero of these shifts is unsure by about that much, and those from the blank were mostly more negative than the measured ones. This layer's mean shift is negative from the blank and positive from the stack with no layer, so the calculation doesn't show which way it moves a threshold.", "threshold_shift_of_all_cells_V": {"mean": -0.095, "standard_error": 0.066, "cells": 127, "mean_from_the_stack_with_no_layer": 0.167}, "r2SCAN": {"vacuum_step_hafnia_less_silica_eV": 0.099, "slab_gap_eV": 3.29, "highest_filled_state_shares": {"Si": 0.0, "O": 0.94, "Hf": 0.06, "Zr": 0.0, "Sc": 0.0}, "lowest_empty_state_shares": {"Si": 0.3, "O": 0.62, "Hf": 0.01, "Zr": 0.06, "Sc": 0.01}, "threshold_shift_V": -2.032, "largest_force_left_eV_per_angstrom": 0.1, "dopants": {"Sc": {"effective_coordination_number": 5.26, "oxygen_bond_angstrom": 2.13, "share_of_its_oxygens_on_Si": 0.23, "share_of_its_oxygens_on_Hf": 0.77}, "Zr": {"effective_coordination_number": 5.32, "oxygen_bond_angstrom": 2.075, "share_of_its_oxygens_on_Si": 0.46, "share_of_its_oxygens_on_Hf": 0.46}}, "Si_O_Si_bridges": 40, "oxygens_on_one_Si": 15, "O_O_bonds": 0}, "structure_from_the_learned_potentials": {"cell_angstrom": [10.5, 10.5, 29.0], "elements": "Si O O O O Si Si O O O Si O Si O O Si Si O Si Si O O O O O O O Si O O Si O O O O O O O Si O Si Si O O Si O Si O O O O Si O O O O Si O O O Si O O Si O O Si O O Si Si Si O Hf Hf O O O O O O O O Hf O Hf O O O O O Hf O Hf O Hf O O O O O Hf Hf O O Hf Hf O O O O O Hf Hf O O O O Hf Hf O O O O Hf Hf O O O O Hf Hf O O Hf Hf O Hf Hf O O O Hf O O O O Zr O O O O O Zr Zr Zr Zr Zr O O O O Sc O O Sc O", "tags": "00000101101101110010101010110010110000110110010101101101111000011010010022122212111111222121212112212111221211122211112212211211122222211221221111111111111111111111111", "positions_angstrom": [[2.89, 8.423, 5.774], [7.888, 6.806, 6.122], [8.286, 2.009, 7.1], [9.665, 8.575, 5.626], [4.387, 8.602, 5.198], [1.23, 10.438, 12.676], [6.776, 9.222, 8.655], [3.996, 2.987, 9.979], [1.144, 4.741, 12.658], [8.072, 8.752, 7.791], [8.544, 7.787, 11.928], [9.83, 2.913, 12.968], [1.938, 3.24, 6.841], [7.163, 0.007, 9.523], [4.911, 7.684, 16.1], [8.726, 5.59, 9.94], [1.843, 8.073, 8.315], [3.144, 2.26, 6.361], [6.124, 6.107, 11.379], [1.388, 6.0, 6.316], [6.28, 2.338, 10.633], [4.971, 0.527, 5.609], [9.225, 7.772, 13.364], [1.742, 9.541, 5.416], [9.145, 3.082, 15.998], [8.966, 5.626, 8.31], [9.222, 6.935, 10.703], [6.547, 7.573, 16.097], [0.643, 9.047, 7.774], [0.4, 2.81, 6.537], [0.03, 1.309, 10.243], [2.182, 4.626, 6.078], [4.473, 9.385, 11.295], [1.618, 1.418, 13.277], [7.006, 9.18, 5.363], [5.868, 2.868, 6.053], [1.496, 6.551, 7.847], [10.315, 5.756, 6.018], [5.104, 10.286, 12.455], [5.838, 8.181, 9.531], [8.16, 8.385, 6.197], [7.849, 0.158, 10.988], [10.404, 10.274, 13.619], [10.125, 0.452, 6.146], [8.85, 5.644, 6.687], [0.992, 2.753, 10.691], [0.329, 9.528, 6.236], [9.558, 4.421, 10.74], [4.987, 1.571, 8.112], [0.883, 0.172, 11.036], [0.303, 8.536, 17.777], [9.874, 1.693, 7.118], [9.016, 1.301, 10.859], [6.676, 0.211, 12.137], [2.157, 7.042, 5.338], [5.547, 4.878, 12.266], [4.341, 8.143, 10.268], [2.549, 4.979, 10.586], [6.985, 7.263, 12.118], [5.635, 9.435, 7.528], [4.702, 1.822, 6.52], [6.578, 3.609, 8.414], [3.113, 8.473, 7.391], [0.077, 3.834, 11.891], [2.763, 8.13, 9.724], [1.97, 3.516, 8.426], [2.472, 3.571, 9.913], [10.328, 1.296, 8.603], [8.047, 4.34, 6.223], [5.5, 2.632, 9.262], [7.188, 3.207, 6.945], [5.518, 9.542, 5.915], [3.483, 2.177, 21.974], [10.482, 0.707, 23.367], [1.166, 6.605, 17.465], [6.978, 2.177, 21.978], [5.227, 4.664, 23.744], [5.233, 7.106, 23.795], [5.162, 8.734, 19.993], [5.234, 9.914, 23.74], [5.121, 9.704, 13.978], [3.616, 3.338, 17.991], [8.46, 9.745, 17.954], [3.355, 10.078, 19.711], [5.266, 0.641, 19.081], [10.421, 4.462, 19.575], [10.479, 4.705, 21.787], [10.477, 7.428, 21.982], [10.487, 9.956, 21.783], [7.982, 1.242, 19.458], [1.735, 9.911, 23.738], [4.741, 7.536, 18.357], [3.48, 4.706, 21.788], [3.607, 4.623, 19.558], [10.48, 2.18, 21.981], [8.392, 4.912, 16.634], [1.984, 8.834, 20.198], [3.48, 7.426, 21.984], [8.728, 4.664, 23.742], [0.896, 4.631, 17.651], [6.984, 7.424, 21.975], [5.376, 2.225, 17.87], [6.929, 4.616, 19.654], [8.32, 5.663, 18.539], [1.734, 1.853, 23.79], [3.483, 0.707, 23.365], [6.55, 0.58, 15.136], [8.726, 7.109, 23.802], [7.269, 8.839, 15.361], [7.085, 6.086, 15.701], [8.663, 3.744, 20.238], [3.486, 9.951, 21.783], [6.981, 5.958, 23.371], [8.729, 3.294, 22.269], [5.328, 5.912, 19.489], [3.062, 6.26, 18.377], [4.293, 1.182, 12.623], [2.71, 10.386, 15.394], [6.979, 0.709, 23.369], [8.73, 8.544, 22.266], [5.262, 3.385, 20.031], [1.728, 4.661, 23.743], [8.734, 9.917, 23.735], [6.776, 7.747, 17.75], [8.919, 1.281, 17.67], [1.73, 8.542, 22.266], [8.4, 8.491, 20.157], [2.252, 0.805, 18.446], [6.975, 1.232, 16.948], [5.228, 1.858, 23.797], [5.229, 3.297, 22.269], [5.233, 8.542, 22.268], [1.724, 7.103, 23.796], [6.981, 9.954, 21.786], [10.476, 5.957, 23.372], [7.084, 10.066, 19.599], [1.786, 3.744, 20.068], [1.731, 3.295, 22.267], [3.477, 5.956, 23.374], [6.806, 3.745, 17.784], [8.728, 1.857, 23.796], [6.981, 4.702, 21.787], [9.034, 7.76, 18.446], [3.451, 9.033, 17.962], [6.579, 2.222, 13.998], [7.114, 5.493, 10.24], [8.536, 0.552, 14.926], [5.565, 2.821, 12.489], [3.359, 6.747, 13.652], [9.685, 6.512, 16.551], [3.763, 3.514, 13.477], [1.968, 7.887, 15.971], [10.243, 2.577, 18.54], [10.23, 1.829, 14.656], [3.148, 5.215, 12.544], [3.33, 8.478, 14.608], [1.683, 9.849, 17.077], [3.131, 1.818, 14.634], [8.605, 9.282, 11.306], [2.289, 9.275, 12.972], [0.094, 0.595, 16.543], [4.602, 6.703, 11.016], [9.262, 9.068, 14.81], [1.601, 2.578, 15.626], [0.104, 6.492, 19.233], [1.578, 2.674, 17.7], [4.733, 1.616, 15.962]]}, "structure_after_r2SCAN": {"cell_angstrom": [10.5, 10.5, 29.0], "elements": "Si O O O O Si Si O O O Si O Si O O Si Si O Si Si O O O O O O O Si O O Si O O O O O O O Si O Si Si O O Si O Si O O O O Si O O O O Si O O O Si O O Si O O Si O O Si Si Si O Hf Hf O O O O O O O O Hf O Hf O O O O O Hf O Hf O Hf O O O O O Hf Hf O O Hf Hf O O O O O Hf Hf O O O O Hf Hf O O O O Hf Hf O O O O Hf Hf O O Hf Hf O Hf Hf O O O Hf O O O O Zr O O O O O Zr Zr Zr Zr Zr O O O O Sc O O Sc O", "tags": "00000101101101110010101010110010110000110110010101101101111000011010010022122212111111222121212112212111221211122211112212211211122222211221221111111111111111111111111", "positions_angstrom": [[2.89, 8.423, 5.774], [7.888, 6.806, 6.122], [8.286, 2.009, 7.1], [9.665, 8.575, 5.626], [4.387, 8.602, 5.198], [1.138, 10.524, 12.591], [6.776, 9.222, 8.655], [4.006, 3.066, 9.949], [1.111, 4.883, 12.555], [8.072, 8.752, 7.791], [8.589, 7.9, 11.882], [9.744, 3.062, 12.871], [1.938, 3.24, 6.841], [7.153, 0.034, 9.483], [4.808, 7.841, 15.788], [8.697, 5.688, 9.917], [1.843, 8.073, 8.315], [3.144, 2.26, 6.361], [6.143, 6.247, 11.372], [1.388, 6.0, 6.316], [6.277, 2.36, 10.606], [4.971, 0.527, 5.609], [9.328, 7.818, 13.275], [1.742, 9.541, 5.416], [9.001, 3.266, 15.747], [8.966, 5.626, 8.31], [9.211, 7.051, 10.62], [6.437, 7.679, 15.75], [0.643, 9.047, 7.774], [0.4, 2.81, 6.537], [-0.016, 1.396, 10.226], [2.182, 4.626, 6.078], [4.45, 9.527, 11.182], [1.513, 1.541, 13.076], [7.006, 9.18, 5.363], [5.868, 2.868, 6.053], [1.496, 6.551, 7.847], [10.315, 5.756, 6.018], [5.064, 10.442, 12.349], [5.829, 8.193, 9.523], [8.16, 8.385, 6.197], [7.835, 0.242, 10.947], [10.362, 10.353, 13.603], [10.125, 0.452, 6.146], [8.85, 5.644, 6.687], [0.951, 2.846, 10.655], [0.329, 9.528, 6.236], [9.529, 4.52, 10.678], [4.987, 1.571, 8.112], [0.792, 0.215, 10.956], [-0.11, 8.912, 16.992], [9.874, 1.693, 7.118], [8.963, 1.422, 10.81], [6.666, 0.253, 12.088], [2.157, 7.042, 5.338], [5.618, 5.031, 12.282], [4.323, 8.221, 10.252], [2.554, 5.076, 10.485], [7.017, 7.407, 12.074], [5.635, 9.435, 7.528], [4.702, 1.822, 6.52], [6.578, 3.609, 8.414], [3.113, 8.473, 7.391], [0.042, 3.956, 11.829], [2.745, 8.155, 9.716], [1.97, 3.516, 8.426], [2.468, 3.63, 9.906], [10.328, 1.296, 8.603], [8.047, 4.34, 6.223], [5.486, 2.654, 9.25], [7.188, 3.207, 6.945], [5.518, 9.542, 5.915], [3.295, 2.538, 21.565], [10.294, 1.068, 22.958], [0.919, 6.889, 17.063], [6.791, 2.537, 21.57], [5.04, 5.025, 23.335], [5.046, 7.466, 23.386], [5.028, 9.069, 19.607], [5.047, 10.274, 23.331], [5.023, 9.886, 13.87], [3.429, 3.724, 17.579], [8.164, 10.061, 17.61], [3.318, 10.465, 19.338], [5.154, 1.054, 18.8], [10.178, 4.846, 19.192], [10.292, 5.065, 21.378], [10.289, 7.789, 21.573], [10.3, 10.316, 21.374], [7.935, 1.563, 19.19], [1.547, 10.272, 23.329], [4.564, 7.839, 17.984], [3.292, 5.066, 21.38], [3.408, 4.976, 19.156], [10.293, 2.54, 21.572], [8.293, 5.126, 16.274], [1.816, 9.256, 19.597], [3.293, 7.786, 21.576], [8.541, 5.025, 23.334], [0.58, 4.956, 17.195], [6.797, 7.785, 21.567], [5.184, 2.602, 17.536], [6.742, 4.99, 19.258], [8.262, 5.916, 18.161], [1.547, 2.213, 23.382], [3.296, 1.067, 22.956], [6.569, 0.706, 15.004], [8.539, 7.469, 23.393], [7.218, 8.935, 15.061], [6.919, 6.197, 15.304], [8.448, 4.098, 19.855], [3.299, 10.311, 21.375], [6.793, 6.319, 22.962], [8.541, 3.655, 21.86], [5.13, 6.259, 19.145], [2.854, 6.611, 18.009], [4.276, 1.351, 12.462], [2.507, 10.622, 15.195], [6.792, 1.07, 22.961], [8.542, 8.905, 21.858], [5.093, 3.741, 19.616], [1.54, 5.021, 23.334], [8.547, 10.278, 23.326], [6.659, 7.864, 17.394], [8.789, 1.621, 17.382], [1.542, 8.902, 21.858], [8.234, 8.814, 19.774], [2.241, 1.205, 18.137], [6.818, 1.574, 16.731], [5.041, 2.218, 23.388], [5.042, 3.657, 21.86], [5.046, 8.903, 21.859], [1.537, 7.464, 23.388], [6.794, 10.315, 21.377], [10.288, 6.317, 22.964], [6.926, 10.455, 19.26], [1.587, 4.136, 19.638], [1.544, 3.655, 21.858], [3.29, 6.317, 22.965], [6.629, 4.097, 17.397], [8.541, 2.218, 23.387], [6.794, 5.063, 21.379], [8.784, 8.103, 18.054], [3.484, 9.467, 17.531], [6.642, 2.313, 13.836], [7.083, 5.618, 10.196], [8.566, 0.652, 15.027], [5.566, 2.986, 12.422], [3.238, 6.918, 13.557], [9.448, 6.852, 16.066], [3.733, 3.674, 13.307], [1.898, 8.157, 15.778], [10.058, 2.967, 18.284], [10.194, 1.939, 14.511], [3.102, 5.392, 12.453], [3.247, 8.699, 14.452], [1.562, 10.127, 16.916], [3.032, 2.013, 14.426], [8.643, 9.4, 11.274], [2.242, 9.397, 12.787], [0.145, 1.11, 16.52], [4.591, 6.809, 11.046], [9.3, 8.999, 14.853], [1.503, 2.877, 15.306], [-0.062, 6.944, 18.796], [1.36, 2.943, 17.398], [4.626, 1.824, 15.677]]}, "run_times": ["melt and quench of 2 cells with the learned potential PET-MAD, 64 runs (167 atoms): 2,352 to 5,204 s each on 4 vCPUs (AMD EPYC, Intel Xeon).", "r²SCAN relaxation, 128 runs (167 atoms): 99 to 1,208 s each on 16 vCPUs (AMD EPYC, Intel Xeon).", "HSE06 single point, 4 runs (167 atoms): 460 to 646 s each on 16 vCPUs (AMD EPYC)."]}